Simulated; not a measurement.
{"formula": "Ag2IBr", "space_group": "I-42d", "property": "spin–orbit splittings at the band edges", "method": {"name": "r²SCAN with spin–orbit coupling", "program": "dft", "known_error": "In our tests on 11 semiconductors with no atom heavier than tellurium, r²SCAN's split-off energies were typically 5% under the measured ones (in Carrier and Wei, arXiv:cond-mat/0403409), while its gaps are usually too narrow, and its spin splittings have had only one test against measurement (Sakano et al., arXiv:1205.3005)."}, "notes": ["The bands, and so the gap, were made self-consistent with spin–orbit coupling, with no atom moved.", "Coordinates of k are in the reciprocal axes of the conventional cell.", "The remaining notes are on the crystal's structure and ground state.", "r²SCAN+rVV10 puts Cu's and Ag's filled d levels too high, so such a compound's gap is typically 1 to 2 eV too narrow, and can close.", "With spin–orbit coupling a gap in r²SCAN+rVV10 is usually too narrow, so it needn't be nearer the real one than the gap without."], "structure": {"cell": {"a": 6.302, "c": 12.904}, "sites": [["Ag", "8d", 0.2653, 0.25, 0.125], ["I", "4a", 0, 0, 0], ["Br", "4b", 0, 0, 0.5]], "relaxed_in": "r²SCAN+rVV10", "starting_structure": "a calculated one from the Alexandria database"}, "values": {"r²SCAN_gap_without_the_coupling_eV": 1.66, "r²SCAN_gap_with_the_coupling_eV": 1.52, "valence_top_at": "near k = (0.02, 0.02, 0.02)", "conduction_bottom_at": "Γ", "valence_split_off_energy_eV": 0.39, "valence_spin_splitting_meV": 10, "valence_spin_splitting_coefficient_α_eV_Å": 0.09, "conduction_spin_splitting_meV": 0, "conduction_spin_splitting_coefficient_α_eV_Å": "under 0.05"}, "ground_state": {"method": "r²SCAN+rVV10", "program": "dft", "energy_above_hull_meV_per_atom": 49, "magnetic_order": "none"}, "notes_on_the_results": {"notes": ["Without the coupling, the valence edge at Γ has three levels within 14 meV. With it, the second pair of levels there lies 3.7 meV lower than the first, and the third 387 meV lower. That fits one threefold level which the crystal field has split, with a split-off energy of 385 meV, though the levels' orbitals weren't examined.", "Without the coupling, the conduction edge isn't a threefold level that lies clear of the other bands, so it gets no split-off energy.", "Spins at the valence edge: the band's two branches lie 9.7 meV apart. The edge lies 0.031 Å⁻¹ from Γ, where time reversal makes them meet, and 1.1 meV higher than the band there. Near Γ they part by 2αk, with a linear coefficient α of 0.09 eV Å across [0 0 1] and next to nothing along it. The two branches carry next to no spin.", "Spins at the conduction edge: the band's two branches lie within 1 meV of each other. Near Γ they have no splitting that is linear in k, or one with a coefficient under 0.05 eV Å."]}, "run_times": {"this_property": ["r²SCAN single point, 2 runs (8 atoms): 9 s (32 k-points) and 14 s (147 k-points) on 4 vCPUs (Intel Xeon).", "r²SCAN single point with band energies, 2 runs (8 atoms, 32 k-points): 9 s (bands at 3 k-points) and 19 s (bands at 39 k-points) on 4 vCPUs (Intel Xeon).", "r²SCAN+SOC single point with band energies (8 atoms, 32 k-points, with a search for the band edges over many further k-points): 59 s on 16 vCPUs (Intel Xeon).", "Together these used 19 vCPU-minutes."]}}